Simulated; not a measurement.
{"formula": "CoSnO3", "space_group": "R3c", "property": "phonon spectrum", "method": {"name": "harmonic phonons by finite displacements in r²SCAN+U", "program": "The DFT code for the forces and phonopy 4.13 for the interpolation, with our own scripts for the force constants and sums", "known_error": "In our tests of r²SCAN on magnetic insulators, mostly with a U, the highest optical frequency at Γ, without any longitudinal shift, was typically 1% from the measured one and at worst 35% (17 crystals), and the entropy, which lacks the spins' part, up to 22% too low (4)."}, "notes": ["The force constants are from frozen waves at 4 distinct wavevectors, on a superlattice that is at least 10 Å across.", "The LO–TO splitting is from Born charges and ε∞ found by perturbation theory with PBEsol+U, on the crystal as relaxed in PBEsol+U, with a U of 3.32 eV on Co, so the longitudinal modes and the highest frequency are less sure than the rest.", "The sums over the modes are given whether or not the crystal survives to each temperature, and leave out anharmonicity, thermal expansion and the spins' part.", "An instability between the calculated wavevectors could be missed, as could a weak one to a uniform strain.", "The Debye temperature is that of a Debye spectrum with the same mean frequency, and can lie far from the usual one, which rests on the sound waves.", "The dispersion's lines are in the reciprocal axes of the conventional cell, and run from Γ up to the wave that doubles the primitive cell. A point with * is interpolated, which is least sure for the lowest branches, and can make a real mode imaginary. At ζ = 0 the longitudinal modes have their shift for that direction.", "Wavevectors q are in the reciprocal axes of the conventional cell.", "The values leave out spin–orbit coupling.", "The remaining notes are on the crystal's structure and ground state.", "In our tests on oxides, the gap in r²SCAN with a U missed measured ones by 0.5 eV on average, and was about as often too wide as too narrow.", "r²SCAN+U can choose the wrong magnetic order, or give one to a crystal that really has none."], "structure": {"cell": {"a": 5.285, "c": 13.996}, "sites": [["Co", "6a", 0, 0, 0], ["Sn", "6a", 0, 0, 0.2128], ["O", "18b", 0.0382, 0.3601, 0.2796]], "relaxed_in": "r²SCAN+U (U = 2.3 eV on Co)", "starting_structure": "a calculated one from the Alexandria database"}, "values": {"has_imaginary_modes": false, "highest_frequency_cm-1": 696, "optical_frequencies_at_gamma_cm-1": [145, 189, 198, 198, 212, 212, 248, 248, 259, 261, 261, 281, 302, 302, 402, 402, 402, 448, 464, 464, 522, 522, 524, 588, 638, 638, 695], "frequencies_at_zone_boundary_cm-1": {"q = (0, 1/2, 1)": [102, 121, 138, 139, 143, 175, 179, 195, 213, 217, 249, 264, 281, 309, 309, 319, 322, 376, 403, 432, 456, 466, 486, 507, 558, 601, 610, 626, 666, 679], "q = (1/2, 0, 1/2)": [114, 114, 126, 126, 157, 157, 217, 217, 230, 230, 247, 247, 261, 261, 306, 306, 362, 362, 409, 409, 462, 462, 504, 504, 565, 565, 606, 606, 692, 692], "q = (0, 0, 3/2)": [120, 120, 120, 120, 145, 145, 211, 211, 246, 246, 246, 246, 294, 294, 294, 294, 384, 384, 428, 428, 428, 428, 507, 507, 590, 590, 590, 590, 690, 690]}, "dispersion_cm-1": {"(ζ, 0, 0)": {"ζ = 0": [0, 0, 0, 145, 189, 198, 198, 212, 214, 248, 250, 259, 261, 267, 281, 302, 304, 402, 402, 447, 448, 464, 502, 522, 524, 565, 588, 638, 679, 695], "ζ = 3/4*": [98, 100, 135, 145, 150, 170, 189, 202, 227, 233, 245, 261, 283, 284, 299, 321, 344, 373, 409, 433, 454, 460, 500, 501, 560, 578, 603, 618, 680, 691], "ζ = 3/2": [102, 121, 138, 139, 143, 175, 179, 195, 213, 217, 249, 264, 281, 309, 309, 319, 322, 376, 403, 432, 456, 466, 486, 507, 558, 601, 610, 626, 666, 679]}, "(ζ, ζ, 0)": {"ζ = 0": [0, 0, 0, 145, 189, 198, 198, 212, 214, 248, 250, 259, 261, 267, 281, 302, 304, 402, 402, 447, 448, 464, 502, 522, 524, 565, 588, 638, 679, 695], "ζ = 1/3*": [114, 120, 122, 134, 152, 165, 183, 193, 233, 241, 246, 255, 271, 281, 302, 326, 350, 361, 405, 411, 460, 465, 499, 501, 568, 585, 600, 620, 682, 684], "ζ = 1/2": [102, 121, 138, 139, 143, 175, 179, 195, 213, 217, 249, 264, 281, 309, 309, 319, 322, 376, 403, 432, 456, 466, 486, 507, 558, 601, 610, 626, 666, 679]}, "(0, 0, ζ)": {"ζ = 0": [0, 0, 0, 145, 191, 198, 198, 212, 212, 248, 248, 261, 261, 281, 302, 302, 376, 402, 402, 402, 464, 464, 470, 522, 522, 524, 638, 638, 667, 695], "ζ = 3/4*": [67, 67, 109, 143, 164, 164, 182, 229, 229, 249, 249, 260, 275, 275, 302, 302, 376, 398, 408, 408, 453, 453, 484, 521, 544, 544, 626, 626, 676, 696], "ζ = 3/2": [120, 120, 120, 120, 145, 145, 211, 211, 246, 246, 246, 246, 294, 294, 294, 294, 384, 384, 428, 428, 428, 428, 507, 507, 590, 590, 590, 590, 690, 690]}}, "density_of_states": {"bin_width_cm-1": 40, "percent_of_modes": [0, 1, 5, 10, 7, 8, 11, 8, 4, 3, 7, 7, 7, 2, 6, 6, 2, 5]}, "mean_frequency_cm-1": 350, "mean_frequency_by_element_cm-1": {"Co": 210, "Sn": 209, "O": 444}, "debye_temperature_of_the_mean_frequency_K": 672, "widest_gap_cm-1": 28, "branch_groups": [{"branches": 28, "range_cm-1": [0, 638], "kinetic_energy_percent": {"O": 57, "Co": 21, "Sn": 21}}, {"branches": 2, "range_cm-1": [666, 696], "kinetic_energy_percent": {"O": 96}}], "zero_point_energy_meV_per_atom": 65.2, "vibrational_free_energy_meV_per_atom": {"50 K": 65, "100 K": 64, "200 K": 56, "298 K": 40, "600 K": -44, "1000 K": -212}, "vibrational_entropy_J_per_K_mol_atoms": {"50 K": 0.8, "100 K": 4.0, "200 K": 11.8, "298 K": 18.7, "600 K": 33.8, "1000 K": 46.0}, "isochoric_heat_capacity_J_per_K_mol_atoms": {"50 K": 2.2, "100 K": 7.5, "200 K": 15.3, "298 K": 19.3, "600 K": 23.2, "1000 K": 24.3}, "isochoric_specific_heat_at_298_K_J_per_g_K": 0.428, "mean_on_site_force_constant_N_per_m": {"Co": 178, "Sn": 399, "O": 208}, "rms_displacement_along_one_axis_at_298_K_Å": {"Co": 0.069, "Sn": 0.055, "O": 0.073}, "rms_displacement_along_one_axis_at_0_K_Å": {"Co": 0.04, "Sn": 0.029, "O": 0.053}, "rms_displacement_by_axis_at_298_K_Å": {"Co": {"c": 0.077, "perpendicular to c": 0.065}, "Sn": {"c": 0.057, "perpendicular to c": 0.054}, "O": {"c": 0.079, "perpendicular to c": 0.07}}}, "ground_state": {"method": "r²SCAN+U", "program": "dft", "energy_above_hull_meV_per_atom": 11, "magnetic_order": "antiferromagnetic"}, "notes_on_the_results": {"notes": ["The optical frequencies at Γ are without the shift of the longitudinal modes, which takes none above the highest.", "The zone's boundary is listed only where a wave doubles the cell. The softest mode there has 58% of its kinetic energy on Sn, 27% on Co and 15% on O.", "The forces are those of its calculated antiferromagnetic order at 0 K."]}, "run_times": {"this_property": ["r²SCAN+U single point (10 atoms, 6×6×6 k-mesh, spin-polarised): 26 s on 4 vCPUs (AMD EPYC).", "r²SCAN+U single point, 45 runs (spin-polarised): from 16 s (10 atoms, 6×6×6 k-mesh) to 45 s (20 atoms, 108 k-points) on 16 vCPUs, summing to 25 min.", "PBEsol+U single point, 6 runs (10 atoms, spin-polarised): from 9 s (4×4×4 k-mesh, light settings) to 31 s (8×8×8 k-mesh) on 4 vCPUs (AMD EPYC), summing to 97 s.", "PBEsol+U search for the lowest filling of the orbitals, 2 runs (10 atoms, 3×3×3 k-mesh, spin-polarised, light settings): 5 to 17 s each on 4 vCPUs (AMD EPYC).", "PBEsol+U relaxation (10 atoms, 108 k-points, spin-polarised, 6 steps): 27 s on 4 vCPUs (AMD EPYC).", "PBEsol+U relaxation (10 atoms, 196 k-points, spin-polarised, 2 steps): 9 s on 16 vCPUs (AMD EPYC).", "PBEsol+U single point with band energies (10 atoms, 7×7×7 k-mesh, bands at 175 k-points, spin-polarised): 17 s on 16 vCPUs (AMD EPYC).", "PBEsol+U single point with band energies (10 atoms, 7×7×7 k-mesh, bands at 10 k-points, spin-polarised): 21 s on 4 vCPUs (AMD EPYC).", "PBEsol+U DFPT permittivity and Born charges with their ground state (10 atoms, 6×6×6 k-mesh, further k-points of its own for the field's response, spin-polarised): 2.2 min on 16 vCPUs (AMD EPYC).", "phonopy, phonon spectrum and thermal properties from given force constants (10 atoms): 3 s on 4 vCPUs (AMD EPYC).", "phonopy, phonon density of states from given force constants (10 atoms): 2 s on 4 vCPUs (AMD EPYC).", "phonopy, phonon dispersion from given force constants (10 atoms): 2 s on 4 vCPUs (AMD EPYC).", "Together these used 7.5 vCPU-hours."]}}